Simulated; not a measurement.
{"material": "amorphous SiO₂/largely crystalline HfO₂ with an oxide layer of 50% Lu and 50% Sc", "family": "dipole layers between amorphous silica and largely crystalline hafnia", "design": {"dopant": "Sc", "codopant": "Lu", "share": 50}, "added_cations_1e14_per_cm2": {"Lu": 3.63, "Sc": 3.63}, "method": "Learned potentials made this structure. NEP89 quenched the two films, and PET-MAD relaxed them, and then, with every mass set to 25 u, melted the middle of the stack at 5000 K, held it at 3200 K for 4.5 ps, cooled it to 1400 K in 9 ps and then to 100 K, and relaxed it. r²SCAN at 500 eV (PAW, Γ point, dipole correction) then relaxed it for up to 12 steps, towards 0.12 eV/Å. Atoms tagged 0 stayed where the potentials put them, and those tagged 2 moved as one body. The undoped stacks' and crystalline oxides' values were calculated beforehand in the DFT code, with the same PAW files. A threshold shift is the vacuum step of a blank, which is the same stack with a layer of HfO₂, less this stack's.", "check_against_measurements": "This method missed its check: for six elements, differences between mean shifts were 0.32 V off, where 0.25 was allowed and predicting no change gives 0.44. That supports a large change's direction, and not its size. The other quantities are unchecked. No measured shift was compared for Lu. Measured with Sc alone, in other stacks: −0.05 V for a whole film of its oxide, with fixed charge taken out (Adachi et al., ECS Transactions 11(4), 157, 2007).", "limits": "There is no silicon channel, gate metal or fixed charge, and the layer was put at the interface by hand. The potentials have no explicit long-range electrostatics. PET-MAD's energies favour large dipoles more than r²SCAN's do, so it probably exaggerates differences between layers. The slab's free faces can set its gap. The melt's height is fixed by an assumed volume for each oxide, which the added thickness mostly repeats.", "note": "This is one small glass. Its step scatters from glass to glass by 0.6 to 1.2 V, depending on the layer, so only the mean of many is a prediction. A state's shares are as the DFT code divides it among the atoms, and another division would give other shares.", "zero_of_the_shifts": "The blank only adds HfO₂ to HfO₂, which should shift nothing, yet its vacuum step lies 0.26 ± 0.05 V from that of the stack with no layer, for an unknown cause. So the zero of these shifts is unsure by about that much, and those from the blank were mostly more negative than the measured ones. This layer's mean shift is negative from the blank and positive from the stack with no layer, so the calculation doesn't show which way it moves a threshold.", "threshold_shift_of_all_cells_V": {"mean": -0.151, "standard_error": 0.079, "cells": 128, "mean_from_the_stack_with_no_layer": 0.113}, "r2SCAN": {"vacuum_step_hafnia_less_silica_eV": -1.049, "slab_gap_eV": 3.904, "highest_filled_state_shares": {"Si": 0.0, "O": 0.96, "Hf": 0.04, "Lu": 0.0, "Sc": 0.0}, "lowest_empty_state_shares": {"Si": 0.0, "O": 0.47, "Hf": 0.52, "Lu": 0.0, "Sc": 0.01}, "threshold_shift_V": -1.353, "largest_force_left_eV_per_angstrom": 0.095, "dopants": {"Lu": {"effective_coordination_number": 5.24, "oxygen_bond_angstrom": 2.2, "share_of_its_oxygens_on_Si": 0.35, "share_of_its_oxygens_on_Hf": 0.7}, "Sc": {"effective_coordination_number": 4.75, "oxygen_bond_angstrom": 2.088, "share_of_its_oxygens_on_Si": 0.4, "share_of_its_oxygens_on_Hf": 0.7}}, "Si_O_Si_bridges": 42, "oxygens_on_one_Si": 12, "O_O_bonds": 0}, "structure_from_the_learned_potentials": {"cell_angstrom": [10.5, 10.5, 29.0], "elements": "Si O O O O O Si Si Si O O Si O O O O Si O Si O O Si Si O O O Si O O Si O O Si Si O Si O Si O O Si Si Si O O O O O Si O O O O O O O O O Si O O O Si O Si O Si O O O Si O Hf Hf Hf O O O O O O O O O O O O Hf Hf Hf O O Hf Hf Hf O Hf Hf O Hf Hf O O O O O Hf O O O Hf Hf O Hf O O O Hf O Hf O O O O O O O O Hf O O O O O O Hf Hf Hf O Hf O O O O Lu Sc O O Sc Sc Sc O O O O Lu O O O O Lu O O Lu", "tags": "11100010111010010101100000010100011110001100100101010010101101101001010122221122211221111112112221212121112211112111221221111222221221212221112211111111111111111111", "positions_angstrom": [[8.022, 5.708, 11.169], [9.093, 1.7, 12.195], [4.87, 1.073, 10.566], [1.648, 9.165, 5.656], [3.771, 7.743, 5.278], [7.476, 1.032, 5.919], [4.467, 1.288, 17.053], [8.667, 5.42, 8.332], [4.969, 7.339, 13.384], [4.032, 2.833, 17.117], [6.48, 1.175, 12.677], [5.131, 8.196, 6.065], [8.596, 1.18, 17.246], [7.151, 5.95, 8.212], [3.136, 3.356, 7.221], [3.699, 4.845, 11.187], [9.757, 3.975, 6.31], [7.941, 9.812, 11.71], [4.71, 3.02, 7.193], [8.478, 4.825, 12.436], [1.847, 4.294, 9.443], [0.182, 9.459, 6.272], [2.316, 7.725, 5.974], [6.136, 0.165, 7.941], [9.752, 8.157, 5.935], [8.655, 4.036, 7.498], [6.038, 0.501, 6.382], [1.968, 9.052, 10.926], [9.465, 2.635, 5.505], [2.062, 4.835, 10.96], [4.958, 1.707, 6.255], [1.26, 6.576, 5.555], [10.224, 6.617, 6.12], [2.746, 7.684, 11.152], [1.703, 6.44, 11.105], [5.113, 1.885, 11.971], [4.523, 7.638, 14.902], [5.891, 5.716, 7.223], [1.317, 1.88, 8.523], [0.708, 3.971, 7.027], [5.876, 1.305, 9.253], [5.226, 4.905, 11.654], [0.189, 0.71, 8.682], [9.818, 6.382, 7.691], [8.851, 8.397, 13.797], [0.458, 9.828, 7.848], [9.933, 0.17, 5.556], [7.294, 1.374, 10.106], [9.016, 1.282, 6.272], [1.451, 6.814, 17.332], [6.062, 6.858, 6.049], [10.471, 0.151, 10.173], [9.345, 1.273, 7.893], [4.539, 5.926, 8.115], [3.798, 7.573, 9.952], [2.402, 7.455, 7.584], [8.933, 5.263, 9.91], [9.585, 5.311, 5.382], [1.13, 10.369, 11.304], [2.055, 8.906, 15.453], [4.741, 8.423, 7.636], [3.652, 7.676, 12.497], [7.85, 8.426, 12.523], [5.104, 2.772, 8.738], [7.843, 0.927, 11.614], [5.697, 9.625, 5.559], [1.774, 3.389, 8.092], [8.321, 7.27, 11.492], [5.662, 4.224, 6.624], [1.169, 4.12, 12.105], [3.788, 7.325, 8.391], [0.485, 9.992, 12.781], [4.366, 4.49, 23.282], [7.866, 9.742, 23.3], [6.116, 1.825, 22.185], [7.866, 0.71, 21.908], [9.738, 7.324, 20.114], [8.892, 5.708, 14.807], [6.117, 8.448, 23.669], [4.367, 3.236, 21.697], [7.869, 8.491, 21.715], [0.963, 9.754, 18.593], [9.613, 4.294, 17.21], [6.114, 5.637, 23.715], [6.112, 0.391, 23.721], [5.133, 5.004, 18.852], [6.022, 1.363, 20.18], [2.574, 6.827, 15.736], [4.345, 6.981, 19.243], [4.901, 4.709, 16.772], [6.991, 10.002, 15.616], [4.366, 0.709, 21.9], [7.731, 1.38, 19.108], [0.892, 1.075, 19.358], [4.365, 9.744, 23.297], [0.865, 0.71, 21.901], [0.866, 4.491, 23.288], [7.941, 7.888, 19.417], [4.368, 8.489, 21.714], [8.495, 9.655, 16.903], [7.864, 4.489, 23.286], [2.713, 1.345, 20.051], [2.616, 0.394, 23.718], [4.601, 0.867, 15.485], [9.526, 7.954, 17.668], [0.75, 1.745, 17.48], [2.617, 7.079, 22.194], [9.612, 3.198, 23.661], [9.578, 1.64, 20.009], [5.728, 0.708, 17.854], [6.884, 4.667, 19.85], [0.79, 7.791, 18.929], [9.619, 8.45, 23.671], [9.743, 2.731, 16.246], [8.045, 5.841, 18.918], [2.501, 7.118, 19.948], [7.866, 5.965, 21.902], [9.615, 1.828, 22.189], [6.613, 5.392, 16.155], [9.617, 7.081, 22.196], [2.618, 5.638, 23.715], [7.095, 8.014, 17.402], [0.134, 3.521, 14.561], [7.297, 3.262, 18.657], [4.186, 6.753, 17.225], [2.617, 3.198, 23.653], [0.861, 3.237, 21.703], [9.617, 0.393, 23.722], [2.616, 1.827, 22.184], [7.865, 3.238, 21.7], [3.291, 4.907, 15.471], [9.616, 5.638, 23.715], [0.867, 5.962, 21.901], [6.196, 7.006, 20.135], [0.866, 8.488, 21.714], [0.261, 8.719, 14.242], [0.866, 9.744, 23.296], [6.116, 7.08, 22.194], [6.114, 3.196, 23.654], [1.624, 0.198, 16.334], [10.199, 10.005, 15.74], [1.819, 1.474, 14.885], [4.367, 5.963, 21.897], [2.616, 8.45, 23.668], [8.564, 6.078, 16.84], [10.311, 5.208, 13.59], [6.409, 5.619, 10.822], [5.76, 3.397, 11.832], [6.564, 1.354, 14.841], [4.446, 0.216, 19.706], [3.561, 2.735, 14.784], [5.51, 3.274, 15.018], [4.678, 8.884, 18.781], [1.842, 1.255, 11.523], [3.245, 0.338, 17.589], [7.21, 4.48, 14.272], [6.303, 8.155, 12.995], [8.074, 9.845, 18.959], [1.027, 6.804, 14.264], [8.084, 2.619, 15.007], [5.348, 8.854, 16.641], [3.923, 2.029, 12.998], [5.324, 5.71, 13.13], [0.563, 2.119, 12.933]]}, "structure_after_r2SCAN": {"cell_angstrom": [10.5, 10.5, 29.0], "elements": "Si O O O O O Si Si Si O O Si O O O O Si O Si O O Si Si O O O Si O O Si O O Si Si O Si O Si O O Si Si Si O O O O O Si O O O O O O O O O Si O O O Si O Si O Si O O O Si O Hf Hf Hf O O O O O O O O O O O O Hf Hf Hf O O Hf Hf Hf O Hf Hf O Hf Hf O O O O O Hf O O O Hf Hf O Hf O O O Hf O Hf O O O O O O O O Hf O O O O O O Hf Hf Hf O Hf O O O O Lu Sc O O Sc Sc Sc O O O O Lu O O O O Lu O O Lu", "tags": "11100010111010010101100000010100011110001100100101010010101101101001010122221122211221111112112221212121112211112111221221111222221221212221112211111111111111111111", "positions_angstrom": [[7.825, 5.678, 11.108], [8.943, 1.625, 12.229], [4.779, 1.049, 10.516], [1.648, 9.165, 5.656], [3.771, 7.743, 5.278], [7.476, 1.032, 5.919], [4.103, 1.274, 16.993], [8.667, 5.42, 8.332], [4.721, 7.343, 13.334], [3.682, 2.817, 17.053], [6.322, 1.155, 12.653], [5.131, 8.196, 6.065], [8.141, 1.187, 17.16], [7.151, 5.95, 8.212], [3.136, 3.356, 7.221], [3.518, 4.817, 11.204], [9.757, 3.975, 6.31], [7.741, 9.779, 11.65], [4.71, 3.02, 7.193], [8.224, 4.806, 12.398], [1.756, 4.286, 9.433], [0.182, 9.459, 6.272], [2.316, 7.725, 5.974], [6.136, 0.165, 7.941], [9.752, 8.157, 5.935], [8.655, 4.036, 7.498], [6.038, 0.501, 6.382], [1.866, 9.064, 10.773], [9.465, 2.635, 5.505], [1.893, 4.842, 10.948], [4.958, 1.707, 6.255], [1.26, 6.576, 5.555], [10.224, 6.617, 6.12], [2.588, 7.679, 11.069], [1.536, 6.445, 10.99], [4.966, 1.854, 11.937], [4.248, 7.628, 14.838], [5.891, 5.716, 7.223], [1.317, 1.88, 8.523], [0.708, 3.971, 7.027], [5.832, 1.297, 9.245], [5.056, 4.885, 11.609], [0.189, 0.71, 8.682], [9.818, 6.382, 7.691], [8.548, 8.338, 13.76], [0.458, 9.828, 7.848], [9.933, 0.17, 5.556], [7.221, 1.394, 10.116], [9.016, 1.282, 6.272], [1.064, 6.79, 17.267], [6.062, 6.858, 6.049], [10.374, 0.171, 10.154], [9.345, 1.273, 7.893], [4.539, 5.926, 8.115], [3.736, 7.535, 9.956], [2.402, 7.455, 7.584], [8.855, 5.261, 9.924], [9.585, 5.311, 5.382], [0.986, 10.303, 11.3], [1.727, 8.875, 15.459], [4.741, 8.423, 7.636], [3.394, 7.653, 12.464], [7.584, 8.401, 12.462], [5.104, 2.772, 8.738], [7.686, 0.892, 11.624], [5.697, 9.625, 5.559], [1.774, 3.389, 8.092], [8.056, 7.248, 11.429], [5.662, 4.224, 6.624], [0.986, 4.132, 12.084], [3.788, 7.325, 8.391], [0.291, 9.777, 12.692], [3.778, 4.49, 23.189], [7.278, 9.742, 23.207], [5.527, 1.826, 22.092], [7.278, 0.71, 21.814], [9.189, 7.353, 20.012], [8.578, 5.656, 14.788], [5.529, 8.448, 23.576], [3.779, 3.237, 21.604], [7.281, 8.492, 21.621], [0.512, 9.735, 18.545], [9.17, 4.254, 17.221], [5.525, 5.637, 23.621], [5.524, 0.391, 23.628], [4.623, 5.003, 18.791], [5.452, 1.313, 20.083], [2.215, 6.797, 15.696], [3.806, 6.97, 19.148], [4.538, 4.697, 16.708], [6.641, 9.971, 15.51], [3.778, 0.71, 21.807], [7.172, 1.35, 18.997], [0.318, 1.057, 19.299], [3.777, 9.744, 23.204], [0.277, 0.711, 21.807], [0.277, 4.491, 23.194], [7.384, 7.899, 19.343], [3.78, 8.49, 21.62], [8.114, 9.654, 16.822], [7.276, 4.49, 23.192], [2.13, 1.343, 19.975], [2.027, 0.394, 23.625], [4.254, 0.837, 15.436], [9.133, 7.928, 17.506], [0.315, 1.709, 17.405], [2.029, 7.08, 22.101], [9.024, 3.198, 23.567], [9.006, 1.652, 19.927], [5.376, 0.649, 17.743], [6.37, 4.664, 19.776], [0.281, 7.772, 18.84], [9.031, 8.45, 23.577], [9.353, 2.731, 16.204], [7.525, 5.843, 18.851], [1.968, 7.117, 19.882], [7.278, 5.965, 21.809], [9.027, 1.828, 22.096], [6.237, 5.408, 16.077], [9.029, 7.081, 22.102], [2.029, 5.639, 23.622], [6.669, 8.044, 17.347], [-0.15, 3.491, 14.559], [6.718, 3.244, 18.573], [3.792, 6.75, 17.138], [2.029, 3.198, 23.559], [0.273, 3.238, 21.61], [9.029, 0.393, 23.628], [2.028, 1.827, 22.09], [7.277, 3.238, 21.607], [2.96, 4.881, 15.383], [9.027, 5.638, 23.622], [0.279, 5.963, 21.808], [5.645, 7.002, 20.049], [0.278, 8.489, 21.62], [-0.054, 8.662, 14.227], [0.278, 9.745, 23.203], [5.528, 7.081, 22.1], [5.526, 3.196, 23.561], [1.254, 0.19, 16.288], [9.853, 10.009, 15.679], [1.538, 1.43, 14.823], [3.779, 5.963, 21.803], [2.028, 8.451, 23.574], [8.164, 6.057, 16.799], [10.008, 5.173, 13.585], [6.226, 5.54, 10.715], [5.588, 3.383, 11.847], [6.24, 1.341, 14.823], [3.861, 0.184, 19.643], [3.27, 2.712, 14.71], [5.19, 3.265, 15.011], [4.189, 8.87, 18.707], [1.696, 1.17, 11.621], [2.866, 0.362, 17.557], [6.879, 4.474, 14.216], [6.022, 8.187, 12.896], [7.686, 9.839, 18.878], [0.703, 6.768, 14.21], [7.748, 2.625, 14.917], [4.94, 8.887, 16.557], [3.784, 1.963, 12.969], [5.147, 5.728, 13.062], [0.372, 2.133, 12.915]]}, "run_times": ["melt and quench of 2 cells with the learned potential PET-MAD, 64 runs (164 atoms): 2,068 to 5,318 s each on 4 vCPUs (AMD EPYC, Intel Xeon).", "r²SCAN relaxation, 128 runs (164 atoms): 130 to 958 s each on 16 vCPUs (AMD EPYC, Intel Xeon).", "HSE06 single point, 4 runs (164 atoms): 495 to 709 s each on 16 vCPUs (AMD EPYC)."]}